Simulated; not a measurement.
{"material": "amorphous Sb₃₁Ge₂₉Te₂₇Se₁₃", "family": "selector and phase-change alloys", "design": {"base": "Sb", "second": "Se", "second_percent": 13, "third": "Ge", "third_percent": 29, "fourth": "Te", "fourth_percent": 27}, "nominal_atomic_percent": {"Ge": 29.0, "Sb": 31.0, "Se": 13.0, "Te": 27.0}, "method": "One cell of this glass, which learned potentials quenched from the melt and DFT then relaxed. One cell's values scatter about the glass's. The melts were cooled under a load, which was chosen to bring six trial glasses near their measured densities. So fast a quench leaves more disorder than a real glass has, and the composition may really crystallise or unmix. VASP then calculated the cells in r²SCAN+rVV10 at one k-point, without spin. A cell counts as relaxed if no force is over 0.15 eV/Å. A learned potential proposes how the ions follow a strain or a field, and directions in which it slides are pinned. That can leave one cell's modulus a fifth too high. The moduli are Voigt's averages, an upper bound. Neighbours are counted within 0.4 Å of the sum of their covalent radii but not across four-membered rings, and their means are over the atoms. The mean bond length averages each kind of bond's median. The formation energy is from the elements' crystals and molecules, whose runs had their own cutoff and k-meshes, with no correction. The electrons' responses are plain r²SCAN's. The spectrum is of independent electrons on a finer mesh, with the empty bands raised by HSE06's shift. Tauc's line is fitted where α is 100,000 to 400,000 per cm. The index is at 1550 nm, from that spectrum alone. The index leaves out the defects' absorption, below the Tauc gap or under 0.25 eV in r²SCAN. A nearly gapless cell's index can be a fifth from the others'.", "check_against_measurements": {"summary": "Against measurements on chalcogenide films and glasses, this method's mean error, and its root-mean-square error in a change, were: density 3% low and 4% (32 cases, and 1 with no value); Young's modulus 14% low and 20% (32 cases); index 7% high and 11% (18 cases); dielectric constant κ 4% high and 24% (8 cases, and 2 with no value); Tauc gap 22% low and 29% (27 cases). Over amorphous materials of all sorts, they were 1% high and 2% for 50 bond lengths, and 1% high and 13% for 53 coordination numbers. Between like materials the Tauc gap did no better than predicting no change. There were too few cases to judge dielectric constant κ. No formation energy or thermal conductivity was compared.", "properties": {"density": {"bar": "met", "least_change_taken_as_resolved": "10%"}, "Young's modulus": {"bar": "missed, with an error in a change of 20%, against a bar of 13% and 44% for predicting no change", "least_change_taken_as_resolved": "22%"}, "refractive index": {"bar": "missed, with an error in a change of 11%, against a bar of 3.5% and 22% for predicting no change", "least_change_taken_as_resolved": "13%"}, "mean bond length": {"bar": "missed, with an error in a change of 2.7% among films, against a bar of 2% and 22% for predicting no change", "least_change_taken_as_resolved": "4%"}, "mean coordination number": {"bar": "missed, with an error in a change of 13% (15% among films), against a bar of 10% and 69% for predicting no change", "least_change_taken_as_resolved": "17%"}}, "failed": {"Tauc gap, between like materials": "an error in a change of 29%, against a bar of 9% and 24% for predicting no change"}}, "atoms_in_the_cell": {"Ge": 28, "Sb": 30, "Se": 13, "Te": 26}, "density_g_per_cm3": 5.701, "youngs_modulus_gpa": 31.128, "mean_coordination": 3.01, "mean_bond_length_angstrom": 2.725, "formation_energy_ev_per_atom": 0.021, "bulk_modulus_gpa": 22.04, "shear_modulus_gpa": 12.308, "failures": [], "structure_from_the_learned_potential": {"cubic_cell_side_angstrom": 14.242, "positions_angstrom": {"Ge": [[5.407, 2.805, 1.836], [12.046, 8.253, 9.276], [4.365, 1.002, 12.914], [12.689, 6.313, 12.466], [2.403, 1.39, 8.626], [9.319, 13.902, 11.925], [6.232, 4.763, 14.012], [8.508, 6.772, 11.623], [10.139, 3.237, 12.535], [4.576, 8.89, 13.203], [9.79, 0.703, 5.496], [5.722, 4.572, 6.216], [0.048, 9.191, 9.832], [10.494, 2.784, 4.286], [14.041, 13.658, 10.49], [6.59, 13.075, 6.775], [0.547, 11.104, 8.287], [2.644, 1.903, 5.132], [7.036, 3.435, 10.358], [3.199, 4.277, 11.468], [13.605, 8.728, 5.316], [6.423, 10.677, 2.187], [9.315, 8.269, 6.603], [2.18, 11.242, 12.099], [5.057, 2.235, 5.693], [8.153, 12.292, 2.902], [6.529, 13.506, 4.346], [12.199, 0.361, 2.019]], "Sb": [[13.455, 6.153, 2.469], [10.301, 11.166, 14.229], [8.839, 12.532, 8.121], [10.178, 11.242, 4.403], [0.642, 7.627, 13.203], [4.927, 11.214, 7.751], [8.522, 13.388, 0.349], [11.736, 4.538, 0.063], [4.262, 10.228, 3.672], [5.526, 8.968, 6.078], [1.965, 13.811, 1.533], [6.035, 11.981, 14.082], [10.069, 8.733, 2.815], [0.076, 14.206, 6.247], [13.201, 2.514, 7.219], [12.679, 12.859, 0.081], [7.173, 8.231, 1.38], [14.107, 2.934, 13.684], [4.154, 5.431, 8.214], [8.849, 4.908, 4.14], [1.249, 5.242, 0.502], [7.149, 9.503, 12.969], [2.736, 6.029, 4.792], [10.863, 6.822, 4.903], [11.994, 13.652, 4.497], [1.727, 7.146, 10.54], [7.082, 10.637, 9.606], [7.908, 0.456, 9.825], [0.139, 1.839, 2.105], [12.205, 5.928, 7.96]], "Se": [[5.0, 0.509, 1.08], [0.3, 1.737, 9.855], [12.729, 3.506, 4.716], [12.998, 12.788, 8.136], [3.55, 3.256, 13.692], [8.015, 9.635, 5.118], [5.644, 0.906, 7.605], [3.283, 7.654, 7.064], [0.109, 7.049, 7.001], [14.049, 10.501, 11.853], [4.098, 2.382, 10.171], [3.623, 9.109, 10.987], [6.697, 1.68, 4.01]], "Te": [[8.208, 4.382, 6.827], [2.989, 10.417, 0.361], [7.604, 2.404, 12.879], [2.918, 3.456, 2.981], [0.052, 11.716, 2.078], [2.273, 12.598, 9.566], [5.524, 6.12, 4.078], [1.244, 10.629, 5.881], [4.52, 6.941, 0.763], [8.803, 5.922, 0.057], [12.383, 8.439, 1.202], [13.632, 5.05, 10.319], [9.654, 4.585, 10.318], [3.927, 12.941, 4.382], [5.863, 13.14, 10.919], [5.651, 5.667, 11.455], [2.039, 3.75, 7.119], [1.318, 7.999, 3.263], [10.705, 1.379, 7.88], [10.313, 11.53, 11.429], [7.737, 7.761, 8.602], [1.783, 13.996, 12.934], [10.97, 8.165, 11.702], [10.206, 2.024, 1.762], [11.528, 1.068, 11.949], [11.163, 9.939, 7.489]]}}, "structure_relaxed_by_dft": {"cubic_cell_side_angstrom": 14.296, "positions_angstrom": {"Ge": [[5.49, 2.783, 1.93], [12.054, 8.264, 9.313], [4.318, 1.045, 13.017], [12.66, 6.322, 12.581], [2.538, 1.412, 8.646], [9.469, 14.011, 12.018], [6.269, 4.828, 14.06], [8.489, 6.836, 11.552], [10.142, 3.317, 12.584], [4.638, 8.99, 13.3], [9.81, 0.62, 5.482], [5.84, 4.665, 6.306], [0.009, 9.218, 9.888], [10.489, 2.717, 4.262], [14.067, 13.689, 10.45], [6.757, 13.102, 6.803], [0.577, 11.084, 8.323], [2.718, 1.957, 5.233], [7.071, 3.405, 10.432], [3.214, 4.313, 11.441], [13.392, 8.783, 5.552], [6.4, 10.676, 2.204], [9.349, 8.105, 6.539], [2.097, 11.242, 12.171], [5.145, 2.304, 5.819], [8.199, 12.274, 2.905], [6.651, 13.611, 4.373], [12.21, 0.366, 1.92]], "Sb": [[13.525, 6.272, 2.452], [10.355, 11.088, 14.16], [8.817, 12.379, 8.434], [10.185, 11.277, 4.544], [0.63, 7.592, 13.274], [4.885, 11.377, 7.656], [8.607, 13.337, 0.384], [11.738, 4.502, 0.175], [4.246, 10.372, 3.732], [5.54, 9.047, 6.119], [1.92, 13.901, 1.608], [6.12, 11.974, 14.132], [10.155, 8.879, 2.773], [0.06, 14.119, 6.093], [13.298, 2.367, 7.157], [12.674, 12.864, 0.005], [7.179, 8.158, 1.543], [14.082, 2.981, 13.666], [4.258, 5.58, 8.293], [8.967, 4.941, 4.049], [1.275, 5.206, 0.491], [7.276, 9.474, 13.147], [2.742, 6.05, 4.8], [11.089, 6.839, 4.627], [12.025, 13.643, 4.391], [1.668, 7.146, 10.564], [6.816, 10.718, 9.726], [7.852, 0.435, 9.959], [0.077, 1.896, 2.039], [12.23, 5.88, 8.083]], "Se": [[4.953, 0.53, 1.106], [0.391, 1.691, 9.875], [12.708, 3.453, 4.778], [13.107, 12.784, 8.116], [3.474, 3.311, 13.689], [8.057, 9.52, 4.984], [5.788, 0.88, 7.676], [3.262, 7.701, 7.077], [0.027, 7.031, 7.057], [14.065, 10.54, 11.926], [4.207, 2.433, 10.187], [3.542, 9.236, 11.129], [6.739, 1.759, 4.057]], "Te": [[8.388, 4.576, 6.796], [2.972, 10.522, 0.365], [7.662, 2.412, 12.983], [2.95, 3.437, 3.035], [0.031, 11.753, 1.979], [2.267, 12.6, 9.697], [5.554, 6.108, 4.097], [1.215, 10.527, 5.912], [4.542, 7.005, 0.726], [8.766, 6.051, 14.226], [12.512, 8.569, 1.136], [13.667, 5.046, 10.421], [9.662, 4.613, 10.318], [4.033, 13.092, 4.447], [5.726, 13.331, 11.057], [5.684, 5.692, 11.482], [2.121, 3.838, 7.229], [1.413, 8.003, 3.225], [10.786, 1.319, 7.844], [10.494, 11.656, 11.388], [7.768, 7.999, 8.696], [1.745, 14.053, 13.067], [10.966, 8.212, 11.722], [10.143, 1.96, 1.696], [11.611, 1.209, 11.938], [11.244, 9.889, 7.364]]}}, "run_times": ["melt and quench on a learned NEP in LAMMPS, and an anneal on PET-MAD-S 1.6, 6 runs (97 to 103 atoms): 1,062 to 1,618 s each on 4 vCPUs (AMD EPYC).", "r²SCAN+rVV10 relaxation in VASP, 6 runs (97 to 103 atoms): 740 to 2,829 s each on 16 vCPUs (AMD EPYC, Intel Xeon).", "r²SCAN response to a field in VASP, with no result, 2 runs: 192 to 5,202 s each on 16 vCPUs (AMD EPYC, Intel Xeon).", "r²SCAN+rVV10 elastic constants in VASP, 6 runs (97 to 103 atoms): 633 to 1,099 s each on 16 vCPUs (AMD EPYC, Intel Xeon).", "HSE06 levels in VASP, 4 runs (97 to 103 atoms): 173 to 260 s each on 16 vCPUs (AMD EPYC).", "r²SCAN optical spectrum in VASP, 4 runs (97 to 103 atoms): 551 to 975 s each on 16 vCPUs (AMD EPYC, Intel Xeon).", "r²SCAN response to a field in VASP, 2 runs (97 to 103 atoms): 3,812 to 4,933 s each on 16 vCPUs (AMD EPYC).", "r²SCAN+rVV10 force constants in VASP, 2 runs (97 to 103 atoms): 664 to 893 s each on 16 vCPUs (AMD EPYC, Intel Xeon)."]}